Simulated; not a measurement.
{"formula": "SrWON2", "space_group": "Pca2_1", "property": "relaxed structure and formation energy", "method": {"name": "r²SCAN", "program": "our DFT code", "known_error": "On compounds other than oxides and halides in our tests, it missed measured formation enthalpies by 0.06 eV per atom and volumes by 1.6% on average. Its competing phases and elements may have used any of our builds. Put on one zero, their energies agreed within 0.13 meV per atom in nine of ten, but about one magnetic run in fifty ended in another state."}, "notes": ["The values with spin–orbit coupling rest on a further run, with no atom moved. All the others leave it out. In our tests on six compounds, our DFT code and VASP differed by 0.01 eV per atom on average in the coupling's effect on the formation energy.", "The hull is built from a list of measured and predicted phases of these elements, in the same method. Most of those were relaxed by a learned potential and then loosely by DFT, which in a few left the potential's cell as it was.", "In our tests the cohesive energies of 22 transition metals missed by 0.4 eV per atom on average, and a compound carries its elements' errors in proportion.", "A label such as N1 counts that element's sites, in the structure's order.", "The formation energy is relative to fcc Sr (ferromagnetic in r²SCAN, unlike the real metal; the moments lower that metal by about 8 meV per Sr atom), bcc W, O₂ molecules and N₂ molecules.", "The gap in r²SCAN is typically 20 to 30% too narrow, by our tests."], "values": {"formation_energy_eV_per_atom": -1.599, "energy_above_hull_meV_per_atom": 6, "cohesive_energy_eV_per_atom": 6.04, "band_gap_eV": 1.34, "gap_is_direct": true, "least_direct_gap_eV": 1.34, "density_g_per_cm3": 8.05, "volume_Å3_per_atom": 13.01, "magnetic_order": "none", "formation_energy_with_spin_orbit_eV_per_atom": -1.586, "band_gap_with_spin_orbit_eV": 1.32, "least_direct_gap_with_spin_orbit_eV": 1.32, "dimensions_of_bonding": 3, "is_polar": true, "nearest_neighbours_Å": {"W–N": 1.79, "W–O": 1.98, "Sr–O": 2.52}, "neighbours": {"Sr": "4 O (1 at 2.52 and 3 at 2.83 to 3.25 Å) and 8 N at 2.68 to 3.06 Å [SrO₄N₈ cuboctahedron]", "W": "4 N (3 at 1.79 to 2.03 and 1 at 2.41 Å) and 2 O at 1.98 and 2.16 Å [WN₄O₂ octahedron, uneven bonds, angles 78 to 102°]", "O": "2 W at 1.98 and 2.16 Å (154° apart) and 4 Sr (1 at 2.52 and 3 at 2.83 to 3.25 Å)", "N1": "2 W at 1.85 and 2.03 Å (165° apart) and 4 Sr at 2.68 to 3.06 Å", "N2": "2 W at 1.79 and 2.41 Å (173° apart) and 4 Sr at 2.72 to 2.88 Å"}, "shortest_distances_of_other_pairs_Å": {"Sr–W": 3.4, "W–W": 3.84, "Sr–Sr": 3.9}, "lowest_mixture_of_other_formulas": [{"formula": "Sr2W2O3N3", "space_group": "R-3m", "share_of_atoms": 0.667, "formation_energy_eV_per_atom": -1.944, "structure_is_from": "our own calculations"}, {"formula": "Sr3W2N6", "space_group": "I4/mmm", "share_of_atoms": 0.244, "formation_energy_eV_per_atom": -1.064, "structure_is_by_analogy": true}, {"formula": "W2N3", "space_group": "Cm", "share_of_atoms": 0.056, "formation_energy_eV_per_atom": -0.562, "structure_is_from": "the Materials Project"}, {"formula": "N2", "space_group": "Pa-3", "share_of_atoms": 0.033, "formation_energy_eV_per_atom": -0.016, "structure_is_from": "the Materials Project"}], "energy_above_that_mixture_meV_per_atom": -11}, "structure": {"cell": {"a": 5.558, "b": 5.577, "c": 8.393}, "sites": [["Sr", "4a", 0.2424, 0.2456, 0], ["W", "4a", 0.2363, 0.7381, 0.2396], ["O", "4a", 0.0441, 0.032, 0.2762], ["N", "4a", 0.0088, 0.4811, 0.7685], ["N", "4a", 0.2477, 0.7599, 0.0267]], "relaxed_in": "r²SCAN", "before_relaxation": {"source": "a calculated one from the Open Quantum Materials Database", "space_group": "Pca2_1", "cell": {"a": 5.593, "b": 5.615, "c": 8.313}, "sites": [["Sr", "4a", 0.2433, 0.2452, 0], ["W", "4a", 0.2358, 0.7383, 0.2383], ["O", "4a", 0.0473, 0.0373, 0.2707], ["N", "4a", 0.0142, 0.4776, 0.7644], ["N", "4a", 0.2481, 0.7605, 0.0195]]}}, "notes_on_the_results": {"notes": ["DFT reaches this structure both by itself and after a learned potential has taken the relaxation's first steps. No distortion of lower symmetry was looked for, except any that an order of spins or orbitals brings, so the crystal may be unstable against one.", "Through its 4 O and 8 N, Sr shares faces with 6 Sr and 8 W, and corners with 12 Sr. Through its 2 O and 4 N, W shares faces with 8 Sr, and corners with 6 W (W–N/O–W 154 to 173°).", "The crystal lies 6 meV per atom above another structure of this formula, one from OQMD in space group P1. That structure has a formation energy of −1.605 eV per atom and 12.9 Å³ per atom, and is listed with 20 atoms in its primitive cell. On its own mesh of k-points, that structure's gap is 0.9 eV in r²SCAN (a full calculation, which looks between those k-points, may find it up to 1 eV narrower, or closed).", "No moments survive from a start with parallel spins.", "The band gap is direct, at Γ."]}, "run_times": {"relaxation_and_ground_state": ["The learned potential PET-MAD, first guess at the structure, which DFT may not use (20 atoms): 18 s on 4 vCPUs (Intel Xeon).", "Our DFT code, r²SCAN single point, 4 runs (20 atoms): from 10 s (24 k-points) to 30 s (150 k-points) on 4 vCPUs (AMD EPYC), summing to 85 s.", "Our DFT code, r²SCAN relaxation, 3 runs (20 atoms): from 22 s (36 k-points, 2 steps) to 47 s (36 k-points, 12 steps) on 4 vCPUs (AMD EPYC), summing to 91 s.", "Our DFT code, r²SCAN single point with band energies (20 atoms, 36 k-points, bands at 48 k-points): 11 s on 16 vCPUs (AMD EPYC).", "Our DFT code, r²SCAN single point with band energies (20 atoms, 36 k-points, bands at 19 k-points): 20 s on 4 vCPUs (AMD EPYC).", "Our DFT code, r²SCAN+SOC single point with band energies (20 atoms, 24 k-points, bands at 11 k-points): 19 s on 16 vCPUs (AMD EPYC).", "Together these used 22 vCPU-minutes."]}}